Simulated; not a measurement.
{"formula": "Ti5B2Bi", "space_group": "I4/mcm", "property": "orbital make-up of the electronic states", "method": {"name": "r²SCAN, with Löwdin's projections of the states", "program": "our DFT code", "known_error": "In our tests on 61 crystals, our DFT code and VASP agreed within 0.05 eV on a centre and 1 point on a share nine times in ten, but another choice of orbitals often changes a share by 10 to 60% of itself, and typically moves a centre by 0.1 eV, or by 0.3 for an early metal's d and 0.7 for a metal's p."}, "notes": ["Our DFT code projects the states on free atoms' orbitals, made orthogonal by Löwdin's method, and our own script averages over energy, so counts and shares are approximate.", "A shell's centre is the mean energy of the middle 80% of its filled states, over all its element's atoms, and its marks are the means around their 10% and 90% points. Its count includes its share of the bonds, so a formally empty shell has one too.", "Energies are from the Fermi level, and states are counted down to −17 eV. A shell may have gaps between its marks, so its centre is a mean and needn't be a level. Weight in a distant band can pull a mark far out, and the centre too.", "Densities of states are of both spins, and are converged to about 5%, except beside narrow peaks and in dips. Those at the Fermi level are averaged over about 0.1 eV, so beside a steep edge they take in its tail.", "The rest of the states lies in shells that aren't named, such as most elements' outer s, or in no orbital, as between the atoms. Most metals' empty p shells aren't projected on, so their neighbours' counts and shares take in part of that weight.", "These states are calculated without spin–orbit coupling, which would split Bi 6p.", "The remaining notes are on the crystal's structure and ground state.", "r²SCAN can give a metal moments that are too large, or that the real one lacks, and can choose the wrong order."], "structure": {"cell": {"a": 6.211, "c": 12.565}, "sites": [["Ti", "4c", 0, 0, 0], ["Ti", "16l", 0.1731, 0.6731, 0.1183], ["B", "8h", 0.3884, 0.8884, 0], ["Bi", "4a", 0, 0, 0.25]], "relaxed_in": "r²SCAN", "starting_structure": "a calculated one from the Alexandria database"}, "values": {"filled_shells": {"Ti 3d": {"electrons_per_atom": 2.9, "centre_eV": -1.5, "lower_mark_eV": -4.6, "upper_mark_eV": -0.2}, "B 2p": {"electrons_per_atom": 2.7, "centre_eV": -2.83, "lower_mark_eV": -5.8, "upper_mark_eV": -1.4}, "Bi 6s": {"electrons_per_atom": 1.6, "centre_eV": -12.05, "lower_mark_eV": -12.4, "upper_mark_eV": -10.0}, "Bi 6p": {"electrons_per_atom": 3.8, "centre_eV": -3.62, "lower_mark_eV": -5.1, "upper_mark_eV": -2.2}}, "states_at_the_fermi_level_per_eV_per_atom": 0.89, "mean_states_per_eV_per_atom_in_ranges_from_the_fermi_level": {"−1.5 to 0 eV": 0.77, "−0.3 to 0 eV": 0.98, "0 to 0.3 eV": 0.89, "0 to 1.5 eV": 0.68}, "shares_at_the_fermi_level_percent": {"Ti 3d": 89, "B 2p": 3, "Bi 6p": 1, "the rest": 7}, "states_at_the_fermi_level_per_eV_per_atom_of_its_element": {"Ti 3d": 1.27, "B 2p": 0.096, "Bi 6s": 0.01, "Bi 6p": 0.076}}, "ground_state": {"method": "r²SCAN", "program": "our DFT code", "energy_above_hull_meV_per_atom": 88, "magnetic_order": "ferromagnetic"}, "notes_on_the_results": {"notes": ["Within 1.5 eV of the Fermi level the density of states, per eV and atom and averaged over about 0.1 eV, is highest (1.15) at −0.45 eV. It stays above half of that from −1.03 to +0.47 eV. Within 1.5 eV of the Fermi level it is lowest (0.26) at −1.35 eV."]}, "run_times": {"this_property": ["Our DFT code, r²SCAN single point with density of states (16 atoms, 7×7×7 k-mesh, 12×12×12 k-mesh for the density of states, spin-polarised): 73 s on 16 vCPUs (AMD EPYC)."]}}